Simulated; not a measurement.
{"reaction": "GeMe3(OEt) → GeMe3 + OEt", "what": "Loss of OEt from ethoxytrimethylgermane as a radical, in the gas", "ligands": {"Me": "methyl", "OEt": "ethoxo"}, "about": "Each species is calculated as one uncharged molecule in vacuum, in its lowest form found, whatever its form in a real solid, liquid or vapour. Molecules are chosen to fill series, and some have never been made.", "series": ["Loss of OEt from MMe3(OEt) as a radical, in the gas", "Loss of X from GeMe3X as a radical, in the gas", "Loss of OEt from Ge(OEt)Z3 as a radical, in the gas"], "method": {"program": "The DFT code, in Gaussian basis sets, with all electrons and scalar relativity (X2C).", "structures": "Shapes, conformers and spins were searched with the learned potential OrbMol-v2. The lowest few of each spin were then relaxed in PBE0-D3(BJ), which also gave the harmonic vibrations. That used x2c-TZVPPall on C and H, and the energies' basis on other atoms.", "energies": "Single points on those structures, each with a search for lower electronic states, in x2c-TZVPPall (quadruple zeta from K on) with added diffuse functions, and with no counterpoise correction. Open shells are unrestricted, and so is a singlet where that lowers it. Each species has the spin that is lowest in ωB97M-V, which is the main method. ωB97M(2) is a double hybrid.", "CCSD(T)": "On restricted Hartree–Fock orbitals, in x2c-TZVPPall, plus MP2's change on going to x2c-QZVPPall with added diffuse functions. Hf to Hg instead have cc-pwCVTZ-PP and cc-pwCVQZ-PP, with core potentials. The valence is correlated, with any shells just under it, and the rest is frozen. It isn't extrapolated to a complete basis.", "thermal_terms": "An ideal gas at 1 bar, of rigid rotors with PBE0-D3(BJ)'s unscaled harmonic vibrations. The entropy of modes under about 100 cm⁻¹ is damped by Grimme's formula. Only one conformer counts, so entropies and free energies of floppy molecules are rough. All the methods share these terms, and the spin–orbit shift.", "charges_and_bond_orders": "Intrinsic charges and spin populations come from the DFT code's own form of intrinsic atomic orbitals, and bond orders are Wiberg–Mayer indices in similar orbitals.", "spin_orbit_coupling": "Only degenerate radicals' first-order lowering is counted, from their PBE0 orbitals, or for a free atom from the DFT code's built-in PBE atom."}, "check_against_measurements": "This reaction counts as unchecked, as the check had too few cases like it. On 36 measured main-group bond enthalpies (nearly all to H, halogens or alkyls, and none of them to Ga or In), ωB97M-V is off by a mean of 10 kJ/mol (3.1%), and passes the marks that were set beforehand.", "check_of_the_search": "Of 139 random reactions that were searched again, with 2.5 times the effort and other random starts, 0 of 263 species and 2 of 32 saddles came out over 4 kJ/mol lower. The largest fall in a barrier was 41 kJ/mol (13%). The reaction enthalpies moved by a mean of 0.1 kJ/mol (0.04%). That leaves out 1 whose repeat hadn't ended.", "products_less_reactants": {"enthalpy_at_298_K_kJ_per_mol": {"ωB97M-V": 385.7, "PBE0-D3(BJ)": 369.0, "r²SCAN-D4": 364.3, "ωB97M(2)": 398.6, "CCSD(T)": 401.7}, "agreement": "The 5 values agree on its sign. They span 37 kJ/mol, or 10% of ωB97M-V's.", "its_parts_kJ_per_mol": {"ωB97M-V electronic energy": 401.7, "spin–orbit shift": 0.0, "PBE0-D3(BJ) zero-point energy": -18.3, "heating to 298 K": 2.3}, "PBE0-D3(BJ)_entropy_at_298_K_J_per_mol_K": 184, "ωB97M-V_Gibbs_energy_at_1_bar_kJ_per_mol": {"298 K": 331, "500 K": 291, "700 K": 252}, "D3(BJ)_dispersion's_part_of_PBE0's_value_kJ_per_mol": 10.3}, "the_broken_bond_in_PBE0-D3(BJ)": {"ligand": "OEt", "distances_Å": {"Ge–O": 1.792}, "bond_order": 0.75, "relaxed_force_constant_N_per_m": 350, "ligand's_intrinsic_charge_e": -0.46, "ligand's_Bader_charge_e": -0.67, "electronic_energy_to_part_the_unrelaxed_fragments_kJ_per_mol": 396, "their_relaxation_afterwards_kJ_per_mol": {"the rest": -3, "the ligand": -9}}, "ceilings_on_the_rate": {"method": "A rough ceiling, as no path was searched: the equilibrium constant, times the rate at which the two products would rejoin if every collision of hard spheres 5 Å across did so, and at most kT/h. A barrier to rejoining, a change of spin or the need to line up makes the real rate lower, perhaps by powers of ten. It's the forward rate alone, in the high-pressure limit, so a small molecule at a reactor's pressure can be far slower, and a surface far faster. The rates aren't checked against measurements, and an error of 10 kJ/mol changes one 8-fold at 300 °C. The methods share their entropies, whose error can be tenfold too, and isn't in the spread.", "200 °C": {"log10_of_the_rate_per_s": {"ωB97M-V": -22.9, "PBE0-D3(BJ)": -21.1, "r²SCAN-D4": -20.6, "ωB97M(2)": -24.3, "CCSD(T)": -24.7}, "spread_across_methods_in_powers_of_ten": 4.1, "in_ωB97M-V": {"set_by": "the products' parting", "ΔH_kJ_per_mol": 385, "log10_of_the_prefactor_of_exp(−ΔH/RT)_per_s": 19.6}}, "300 °C": {"log10_of_the_rate_per_s": {"ωB97M-V": -15.5, "PBE0-D3(BJ)": -13.9, "r²SCAN-D4": -13.5, "ωB97M(2)": -16.6, "CCSD(T)": -16.9}, "spread_across_methods_in_powers_of_ten": 3.4, "in_ωB97M-V": {"set_by": "the products' parting", "ΔH_kJ_per_mol": 384, "log10_of_the_prefactor_of_exp(−ΔH/RT)_per_s": 19.6}}, "400 °C": {"log10_of_the_rate_per_s": {"ωB97M-V": -10.2, "PBE0-D3(BJ)": -8.9, "r²SCAN-D4": -8.6, "ωB97M(2)": -11.2, "CCSD(T)": -11.5}, "spread_across_methods_in_powers_of_ten": 2.9, "in_ωB97M-V": {"set_by": "the products' parting", "ΔH_kJ_per_mol": 383, "log10_of_the_prefactor_of_exp(−ΔH/RT)_per_s": 19.5}}}, "species": [{"species": "GeMe3(OEt)", "name": "ethoxytrimethylgermane", "formula": "C5H14GeO", "spin": "singlet", "starts_relaxed": {"by the learned potential": 32, "by DFT, until clearly higher": 3}, "in_PBE0-D3(BJ)": {"bonds_to_the_centre": [{"ligand": "Me", "count": 2, "distances_Å": {"Ge–C": 1.946}, "bond_order": 0.88, "relaxed_force_constant_N_per_m": 258, "ligand's_intrinsic_charge_e": -0.26}, {"ligand": "Me", "count": 1, "distances_Å": {"Ge–C": 1.935}, "bond_order": 0.91, "relaxed_force_constant_N_per_m": 272, "ligand's_intrinsic_charge_e": -0.24}, {"ligand": "OEt", "count": 1, "distances_Å": {"Ge–O": 1.792}, "bond_order": 0.75, "relaxed_force_constant_N_per_m": 350, "ligand's_intrinsic_charge_e": -0.46}], "angles_degrees": {"C–Ge–C": [111, 113], "C–Ge–O": [103, 108]}, "centre's_charge_e": {"intrinsic": 1.22, "Bader": 1.82}, "dipole_moment_D": 1.49, "highest_filled_level_eV": -7.17, "orbital_gap_eV": 6.88, "zero_point_energy_kJ_per_mol": 472.5, "entropy_at_298_K_J_per_mol_K": 449, "strongest_harmonic_infrared_bands_[cm⁻¹,km/mol]": [[676, 61], [837, 165], [1112, 65], [1147, 142], [2969, 56]], "atoms_Å": "Ge 0.000 0.000 0.000; C -0.677 -1.006 1.523; H -1.300 -1.832 1.178; H 0.143 -1.418 2.112; H -1.278 -0.358 2.162; C 1.200 -1.086 -1.081; H 2.002 -1.504 -0.472; H 1.640 -0.481 -1.873; H 0.652 -1.912 -1.537; C -1.413 0.811 -1.044; H -2.018 1.458 -0.409; H -0.984 1.411 -1.846; H -2.056 0.046 -1.481; C 2.638 2.533 1.811; C 2.041 1.200 1.427; O 0.914 1.413 0.614; H 2.936 3.087 0.919; H 1.908 3.134 2.356; H 3.517 2.395 2.444; H 2.796 0.598 0.901; H 1.768 0.645 2.337"}}, {"species": "GeMe3", "name": "trimethylgermanium", "formula": "C3H9Ge", "spin": "doublet", "⟨S²⟩_in_ωB97M-V": 0.751, "starts_relaxed": {"by the learned potential": 16, "by DFT, until clearly higher": 1}, "in_PBE0-D3(BJ)": {"bonds_to_the_centre": [{"ligand": "Me", "count": 3, "distances_Å": {"Ge–C": 1.962}, "bond_order": 0.94, "relaxed_force_constant_N_per_m": 238, "ligand's_intrinsic_charge_e": -0.24}], "angles_degrees": {"C–Ge–C": [110]}, "centre's_charge_e": {"intrinsic": 0.71, "Bader": 1.12}, "centre's_intrinsic_spin_population": 0.85, "dipole_moment_D": 0.63, "highest_filled_level_eV": -5.24, "orbital_gap_eV": 3.33, "zero_point_energy_kJ_per_mol": 285.1, "entropy_at_298_K_J_per_mol_K": 354, "strongest_harmonic_infrared_bands_[cm⁻¹,km/mol]": [[592, 64], [840, 120], [3043, 33], [3132, 24], [3158, 20]], "atoms_Å": "Ge 0.000 0.000 0.000; C 1.305 0.403 -1.408; H 0.815 0.469 -2.379; H 1.784 1.363 -1.193; H 2.074 -0.368 -1.454; C -1.364 1.409 0.058; H -0.885 2.368 0.274; H -2.096 1.201 0.838; H -1.881 1.484 -0.898; C 0.912 -0.106 1.733; H 1.391 0.853 1.950; H 1.676 -0.882 1.718; H 0.201 -0.328 2.529"}}, {"species": "OEt", "name": "ethoxyl radical", "formula": "C2H5O", "smiles": "CC[O]", "spin": "doublet", "⟨S²⟩_in_ωB97M-V": 0.754}], "run_times": ["search over shapes, conformers and spins, with the learned potential OrbMol-v2, 3 runs (8 to 21 atoms): 22 to 122 s each on 4 vCPUs (AMD EPYC).", "PBE0-D3(BJ) relaxations and vibrations, in the DFT code (21 atoms): 185 s on 8 vCPUs (AMD EPYC).", "single points in four functionals, with PBE0's charges and bond orders, in the DFT code (21 atoms): 89 s on 8 vCPUs (AMD EPYC).", "PBE0-D3(BJ) relaxations and vibrations, in the DFT code, 2 runs (8 to 13 atoms): 45 to 67 s each on 4 vCPUs (AMD EPYC).", "single points in four functionals, with PBE0's charges and bond orders, in the DFT code, 2 runs (8 to 13 atoms): 31 to 63 s each on 4 vCPUs (AMD EPYC).", "CCSD(T) in a triple-zeta basis, and MP2 in a quadruple-zeta one, in the DFT code, 2 runs (13 to 21 atoms): 96 to 521 s each on 16 vCPUs (AMD EPYC).", "CCSD(T) in a triple-zeta basis, and MP2 in a quadruple-zeta one, in the DFT code (8 atoms): 27 s on 8 vCPUs (AMD EPYC).", "PBE0-D3(BJ) single points of the two unrelaxed fragments, in the DFT code (8 atoms): 10 s on 4 vCPUs (AMD EPYC)."]}